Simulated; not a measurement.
{"formula": "YRh2Ir3", "space_group": "P6/mmm", "property": "plasma frequency and Fermi velocity", "method": {"name": "r²SCAN", "program": "The DFT code and BoltzTraP2 26.3.1", "known_error": "In our tests on 28 metals, its plasma frequencies missed the measured ones by 13% in the median and were mostly too high, most of all in the magnets Fe and FeSn, at 1.7 and 2.6 times the measured."}, "notes": ["BoltzTraP2 interpolated the bands from 2640 irreducible k-points. The sums over the Fermi surface are at 300 K, without spin–orbit coupling. The plasma frequency is Drude's, unscreened. All electrons are taken to have one mean free path λ, which isn't calculated. Correlations that make electrons heavier are left out."], "values": {"plasma_frequency_eV": 5.49, "rms_fermi_velocity_1e5_m_per_s": 4.32, "resistivity_times_mean_free_path_1e-16_ohm_m2": 7.67, "lowest_plasma_frequency_eV": 5.24, "highest_plasma_frequency_eV": 5.97, "resistivity_times_mean_free_path_along_best_axis_1e-16_ohm_m2": 6.03, "resistivity_times_mean_free_path_along_worst_axis_1e-16_ohm_m2": 8.87}, "structure": {"cell": {"a": 5.219, "c": 4.307}, "sites": [["Y", "1a", 0, 0, 0], ["Rh", "2c", "1/3", "2/3", 0], ["Ir", "3g", 0.5, 0, 0.5]], "relaxed_in": "r²SCAN", "starting_structure": "a calculated one from the Alexandria database"}, "ground_state": {"method": "r²SCAN", "program": "dft", "energy_above_hull_meV_per_atom": 87, "magnetic_order": "none"}, "notes_on_the_results": {"notes": ["The plasma frequency is 5.24 eV in the ab plane and 5.97 along c, with a root mean square of 5.49. On their own k-mesh, these sums have 1.05 states per eV and atom at the Fermi level.", "The resistivity times λ is 8.87 × 10⁻¹⁶ Ω m² in the ab plane and 6.03 along c, with a harmonic mean of 7.67."]}, "run_times": {"this_property": ["r²SCAN single point with band energies, 6 runs (6 atoms, 576 k-points): from 17 s (bands at 72 k-points) to 31 s (bands at 320 k-points) on 4 vCPUs (Intel Xeon), summing to 2.5 min.", "r²SCAN single point with band energies, 4 runs (6 atoms, 576 k-points): from 5 s (bands at 396 k-points) to 37 s (bands at 1,320 k-points) on 16 vCPUs, summing to 69 s.", "BoltzTraP2, band interpolation and Boltzmann transport, 5 runs (6 atoms, 8 bands): from 8 s (72 irreducible k-points) to 85 s (2,640 irreducible k-points) on 4 vCPUs (AMD EPYC), summing to 2.2 min.", "Together these used 37 vCPU-minutes."]}}